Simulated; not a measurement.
{"formula": "CoPdPt2O6", "space_group": "Cmmm", "property": "band gap", "method": {"name": "HSE06, without phonons or spin–orbit coupling, but for the values that name the coupling", "program": "dft", "known_error": "In our tests on 44 magnetic insulators of 3d metals, HSE06 missed the measured gap, mostly an edge of absorption, by 0.7 eV on average, and was usually too wide."}, "notes": ["Whether the gap is direct is judged in the zone of the magnetic cell, which is twice as large as the crystal's primitive cell and folds its bands.", "That is with the moments along c, and is only an estimate, since a magnet's band edges may be other states in the two methods.", "The remaining notes are on the crystal's structure and ground state.", "r²SCAN+U can choose the wrong magnetic order, or give one to a crystal that really has none."], "structure": {"cell": {"a": 7.051, "b": 9.942, "c": 3.17}, "sites": [["Co", "2a", 0, 0, 0], ["Pd", "2b", 0.5, 0, 0], ["Pt", "4f", 0.25, 0.25, 0.5], ["O", "4j", 0, 0.1483, 0.5], ["O", "8p", 0.2131, 0.3721, 0]], "relaxed_in": "r²SCAN+U (U = 2.3 eV on Co)", "starting_structure": "a calculated one from the Open Quantum Materials Database"}, "values": {"band_gap_eV": 2.12, "gap_type": "direct", "least_direct_gap_eV": 2.12, "band_gap_with_spin_orbit_eV": 2.13, "sizes_of_the_largest_moments_within_atomic_spheres_μB": {"Co": 2.68}}, "ground_state": {"method": "r²SCAN+U", "program": "dft", "energy_above_hull_meV_per_atom": 0, "band_gap_eV": 0.95, "band_gap_with_spin_orbit_eV": 0.95, "magnetic_order": "antiferromagnetic"}, "notes_on_the_results": {"notes": ["The gap with spin–orbit coupling is HSE06's, plus the 0.01 eV that the coupling adds to the gap in r²SCAN+U on this structure."]}, "run_times": {"this_property": ["HSE06 single point with band energies (20 atoms, 45 k-points, bands at 4 k-points, spin-polarised): 96 s on 16 vCPUs (AMD EPYC)."]}}